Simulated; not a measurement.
{"formula": "AgMnV2O7", "space_group": "C2", "property": "refractive index and optical absorption", "method": {"name": "r²SCAN+U by independent particles, moved to HSE06's gap, without excitons, local fields, phonons or spin–orbit coupling", "program": "dft", "known_error": "We have no test on magnets, and in our tests on 54 other crystals with direct gaps over 1.2 eV, it missed the refractive index measured below the gap by 3% on average."}, "notes": ["The onsets share the error of HSE06's gap. In our tests on 44 magnetic insulators of 3d metals, HSE06 missed the measured gap, mostly an edge of absorption, by 0.7 eV on average, and was usually too wide.", "Coordinates of k are in the reciprocal axes of the conventional cell.", "The remaining notes are on the crystal's structure and ground state.", "In our tests on oxides, the gap in r²SCAN with a U missed measured ones by 0.5 eV on average, and was about as often too wide as too narrow.", "r²SCAN+U can choose the wrong magnetic order, or give one to a crystal that really has none."], "caution": "Some of these results are doubtful; see the notes after them.", "values": {"refractive_index_at_long_wavelengths": 2.31, "electronic_permittivity": 5.32, "refractive_index_at_589_nm": 2.62, "refractive_index_at_589_nm_by_polarisation": {"at 23° from a": 2.25, "along b": 2.64, "at 40° from c": 2.94}, "birefringence_at_long_wavelengths": 0.323, "birefringence_at_589_nm": 0.693, "abbe_number": null, "onset_of_direct_absorption_at_1_per_μm_eV": 1.86, "onset_above_band_gap_eV": 0.02, "onset_of_direct_absorption_at_10_per_μm_eV": 2.18, "direct_absorption_at_589_nm_per_μm": 7.5, "efficiency_of_an_ideal_solar_cell_0.5_μm_thick_by_direct_absorption_percent": 23.4}, "structure": {"cell": {"a": 7.399, "b": 8.299, "c": 4.862, "beta": 106.3}, "sites": [["Ag", "2a", 0, 0, 0], ["Mn", "2a", 0, 0.3985, 0], ["V", "4c", 0.2032, 0.7388, 0.4173], ["O", "2b", 0, 0.8189, 0.5], ["O", "4c", 0.1216, 0.2264, 0.2638], ["O", "4c", 0.1472, 0.5561, 0.257], ["O", "4c", 0.2299, 0.3659, 0.802]], "relaxed_in": "r²SCAN+U (U = 1.7 eV on Mn and 1 eV on V)", "starting_structure": "a calculated one from the Open Quantum Materials Database"}, "ground_state": {"method": "r²SCAN+U", "program": "dft", "energy_above_hull_meV_per_atom": 10, "magnetic_order": "ferromagnetic"}, "notes_on_the_results": {"notes": ["Every transition is moved up by 1.20 eV, which makes the least direct gap 1.86 eV, as in HSE06. That is also its band gap, to within 0.02 eV.", "The transition across r²SCAN+U's least direct gap, at a point near k = (0.46, 0, 0.11), is weak: its Kane energy 2|p|²/m is 0.10 eV, as a mean over polarisations. No transition at that point up to 3.0 eV higher has a mean Kane energy of 1 eV.", "Some polarisation reaches 1 per μm at 1.86 eV, and at 2.00 eV all of them do, a spread of 0.14 eV. The first polarisation lies perpendicular to the ab plane and the last at 13° from a, 76° apart.", "Up to 9 eV, the mean ε₂, smoothed by 0.1 eV, has peaks of 2.3 at 2.3 eV, 0.75 at 2.8 eV, 4.6 at 4.4 eV and 6.1 at 6.0 eV.", "Light of 589 nm lies above the direct gap, so the index there is the real part of a complex one, which we haven't tested and which can change fast with the wavelength. The mean index doesn't rise from 656 nm to 486, where it is 2.69 and 2.26, so it has no Abbe number.", "Sunlight (AM1.5G) offers 18.5 mA/cm² above the band gap of 1.84 eV, of which a film 500 nm thick on a mirror, with no reflection at its front, absorbs 16.5. With only the radiative loss of a perfect absorber with that gap, a film's efficiency would be 23.4%. That is as uncertain as the absorption near the edge.", "The shift exceeds the gap that it corrects, so the strength of the absorption near the edge is uncertain. Where that absorption is strong, the index is uncertain too, even at long wavelengths. In a magnet one shift for all transitions is crude, and those within an ion's own shell, which colour many such crystals, are missing."]}, "run_times": {"this_property": ["HSE06 single point with band energies (11 atoms, 60 k-points, bands at 7 k-points, spin-polarised): 63 s on 16 vCPUs (AMD EPYC).", "r²SCAN+U single point with independent-particle optics (11 atoms, 384 k-points, 192-point k-mesh for the optics, 101 bands, k·p interpolation between the k-points, spin-polarised): 71 s on 16 vCPUs (AMD EPYC).", "r²SCAN+U single point with independent-particle optics (11 atoms, 384 k-points, 1 k-point for the optics, 30 empty bands, spin-polarised): 53 s on 16 vCPUs (AMD EPYC).", "Together these used 50 vCPU-minutes."]}}